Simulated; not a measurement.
{"property": "binding energies and charge levels of a defect pair", "host": "bulk 2H-MoS₂", "formula": "MoS2", "space_group": "P6_3/mmc", "defect": "O on a site of S next to P on a site of S", "symbol": "O_S–P_S", "method": "The defects' values and the gaps are calculated by DFT, and not measured. The main ones are the hybrid HSE06's, with r²SCAN's beside them where those were obtained. The program is the DFT code, a plane-wave PAW code, at 420 eV, with one mean-value k-point in each supercell. In every functional the cell is held at the measured lattice, and the host's sites and the distances between them are r²SCAN's. At each charge r²SCAN relaxed many starts in the small cell (sites, bonds made or broken, spins and random moves), and the best of those in the main cell. HSE06 then relaxed the best few at the charges that might be stable, with further starts where a carrier might settle on one atom. Charged cells have Kumagai and Oba's correction (Phys. Rev. B 89, 195205), by our own code, with the static permittivity. Band edges are the perfect crystal's in the same functional, a hybrid's from a coarse mesh plus r²SCAN's change to a fine one, and they aren't shifted to the measured gap. As a check of the size, r²SCAN's lowest structures were relaxed again in the large cell. There is no spin–orbit coupling, dispersion term or vibrational energy. Each run's spin is collinear and fixed. Open shells with no net spin were tried only on dangling bonds in a covalent crystal, or where some moments had turned over by themselves. Holes on separate anions were mostly tried only with parallel spins, so their net spin is undecided.", "known_error": "Against 60 measured levels of pairs, most of them in Si and none a deep one in an oxide, this method's HSE06 missed by 0.09 eV on average and by at most 0.42, so close levels or spins may be in the wrong order, and 14 of the 60 came out metastable or at or beyond a band's edge. Against 18 measured binding energies HSE06 missed by 0.21 eV on average and by at most 0.74, nearly always binding too strongly. Other functionals' values weren't checked against measurements. Levels in wide-gap oxides and nitrides are probably less sure, since they move with the share of exact exchange. The large cell moved about 95% of r²SCAN's levels and bindings by 0.09 eV or less, though it tends to move a layered host's further. Searching 61 defects again, with three times the random moves, found a lower state in HSE06 for 5 of them, by 0.2 to 0.5 eV, and at 7 of 183 stable charges.", "definitions": "The two parts are nearest neighbours of their kinds of site, and an interstitial lies beside its partner or on an atom beside it. A binding energy is the separate parts' energy less the pair's, so it's positive where they attract. At a fixed charge the parts share it in the cheapest way that their counted states allow, which may leave a hole (h⁺) or an electron (e⁻) to the crystal. At a given Fermi level each has its own stable charge, and electrons come and go at that level. A neutral defect is the lowest of its neutral state and its charged ones with their carriers given to the crystal, at the band's edge or self-trapped. Each charge has the lowest sites, shape and spin that were found for it, so a level may join states on unlike sites. Levels are thermodynamic. Stable charges, structures and unlabelled values are HSE06's. A level at or just beyond an edge is of a localised state, and may lie inside the real gap, above all where HSE06's is too narrow. Another functional's values are for the same charges, from its own valence band, and may lie outside its own gap. They're left out where no such state was obtained in it, or its lowest isn't counted. A state isn't counted if a carrier has over 30% of its weight spread on the far half of the atoms, so shallow, hydrogen-like levels are missing, and such a donor or acceptor shows as charged across the gap. Nor is one in which the host breaks down at an extreme charge, by joining its anions with more holes than the parts bring or by further atoms leaving their sites, though most that have a milder charge's shape do count, as do most pairs with v_O at +2. Such states weren't searched in full. A state's energy is its cell's less the perfect cell's, with its electrons exchanged at the valence band's top and no reservoir for its atoms. Its nearest atoms are in Å from its middle. An atom's moment is the spin in its share of the cell, which can be a neighbour's dangling bond's. A small v is a vacancy.", "notes_with_values_in_HSE06_unless_they_name_another_method": ["Some of these results are doubtful; see the notes after them."], "band_gap_eV": {"HSE06": 1.44, "r2SCAN": 1.0}, "binding_energies": {"at_fixed_charge": [{"reaction": "O_S(0) + P_S(-1) + h⁺ → O_S–P_S(0)", "binding_eV": {"HSE06": 0.11}}, {"reaction": "O_S(0) + P_S(-1) → O_S–P_S(-1)", "binding_eV": {"HSE06": -0.02, "r2SCAN": -0.02, "r2SCAN_in_the_large_cell": -0.03}}], "by_fermi_level_in_HSE06": [{"fermi_level": "the valence band's top", "reaction": "O_S(0) + P_S(-1) → O_S–P_S(0) + e⁻", "binding_eV": {"HSE06": 0.11}}, {"fermi_level": "mid-gap", "reaction": "O_S(0) + P_S(-1) → O_S–P_S(-1)", "binding_eV": {"HSE06": -0.02}}, {"fermi_level": "the conduction band's bottom", "reaction": "O_S(0) + P_S(-1) → O_S–P_S(-1)", "binding_eV": {"HSE06": -0.02}}], "between_neutral_defects_in_HSE06": {"binding_eV": {"HSE06": 0.11}, "with_their_carriers_in_the_crystal": ["P_S(-1)"]}, "further_apart_in_r2SCAN": {"charge": -1, "about": "Some pairings beyond nearest neighbours, on the nearest pair's kinds of site, each relaxed once at its spin, with no search. A negative energy means that it's bound more strongly.", "pairings": [{"sites_apart_Å": 4.44, "energy_above_the_nearest_pair_eV": {"r2SCAN": -0.06}}, {"sites_apart_Å": 4.77, "energy_above_the_nearest_pair_eV": {"r2SCAN": -0.01}}]}}, "stable_charges_in_HSE06": [0, -1], "charge_transition_levels": [{"transition": "(0/-1)", "above_valence_band_eV": {"HSE06": 0.13}, "below_conduction_band_in_HSE06_eV": 1.31}], "parts_alone": {"O_S": {"stable_charges_in_HSE06": [0], "charge_transition_levels": []}, "P_S": {"stable_charges_in_HSE06": [-1], "charge_transition_levels": []}}, "states": [{"method": "HSE06", "charge": 0, "stable_for_fermi_levels_eV": [0.0, 0.13], "net_spin_μB": 1, "structure": "One O lies 0.52 Å from a 3-fold site of S, with 3 Mo at 2.04 to 2.05 Å. One P lies on a 3-fold site of S, with 3 Mo at 2.41 to 2.43 Å and 2 S at 3.09 to 3.10 Å. Those two atoms are 3.17 Å apart. Its largest moments, in μB, are 0.10 on P.", "energy_eV": {"HSE06": 484.99}, "of_which_Kumagai_Oba_correction_eV": 0, "nearest_atoms": ["O -1.56 0.00 0.27", "P 1.56 0.00 -0.27", "Mo -3.07 0.87 1.34", "Mo -1.56 -1.76 1.33", "Mo -0.04 0.87 1.33", "Mo 1.61 -1.82 1.30", "Mo 3.19 0.92 1.28", "S -1.56 -0.02 2.96", "S 1.61 0.01 2.83", "S 0.01 2.69 -0.24", "S 0.00 -2.69 -0.24", "S -3.11 2.68 -0.23", "S -4.67 0.00 -0.23", "S -3.11 -2.70 -0.24", "S 3.19 2.74 -0.26", "S 3.19 -2.73 -0.25", "S 4.79 0.00 -0.25"]}, {"method": "HSE06", "charge": -1, "stable_for_fermi_levels_eV": [0.13, 1.44], "net_spin_μB": 0, "structure": "One O lies 0.49 Å from a 3-fold site of S, with 3 Mo at 2.05 Å. One P lies on a 3-fold site of S, with 3 Mo at 2.43 Å and 1 O at 2.78 Å. Those two atoms are 2.78 Å apart.", "energy_eV": {"HSE06": 485.119}, "of_which_Kumagai_Oba_correction_eV": 0.197, "nearest_atoms": ["O 0.00 0.00 -1.39", "P 0.00 0.00 1.39", "Mo 0.00 -1.74 -0.30", "Mo 1.51 0.87 -0.30", "Mo -1.51 0.87 -0.30", "S 1.58 2.71 1.20", "S -1.58 2.71 1.20", "S -1.56 -2.72 1.21", "S 1.56 -2.73 1.21", "S 3.14 0.01 1.21", "S -3.14 0.01 1.21", "S -1.57 -2.69 -1.86", "S 1.55 2.70 -1.87", "S 1.57 -2.70 -1.86", "S -1.55 2.70 -1.86", "S -3.12 -0.01 -1.86", "S 3.12 -0.01 -1.86"], "next_state_found": {"method": "HSE06", "higher_by_eV": {"HSE06": 0.02}, "net_spin_μB": 0, "structure": "One O lies 0.52 Å from a 3-fold site of S, with 3 Mo at 2.05 Å. One P lies on a 3-fold site of S, with 3 Mo at 2.43 Å. Those two atoms are 3.98 Å apart."}}], "search": {"charges_tried": [-3, -2, -1, 0, 1, 2, 3], "r2SCAN_relaxations_in_the_small_cell": 290, "r2SCAN_relaxations_in_the_main_cell": 19, "HSE06_relaxations": 5}, "host_crystal": {"lattice": "measured (Physical Review B 65, 0921051, 2002), with the atoms relaxed in r²SCAN", "primitive_cell_Å": ["3.1690 0.0000 0.0000", "-1.5845 2.7444 0.0000", "0.0000 0.0000 12.3240"], "atoms_Å": ["Mo 0.0000 1.8296 3.0810", "Mo 1.5845 0.9148 9.2430", "S 0.0000 1.8296 7.6898", "S 1.5845 0.9148 4.6342", "S 1.5845 0.9148 1.5278", "S 0.0000 1.8296 10.7962"], "static_permittivity_in_r2SCAN_xx_yy_zz": [14.9, 14.9, 6.0], "supercells": {"small": {"atoms": 72, "nearest_image_Å": 11}, "main": {"atoms": 120, "nearest_image_Å": 12.7, "matrix": [[4, 0, 0], [0, -1, -1], [3, 5, 0]], "k_point": [0.23, 0.27, 0.25]}, "large": {"atoms": 240, "nearest_image_Å": 17.6}}}, "notes_on_the_results": {"notes_with_values_in_HSE06_unless_they_name_another_method": ["P_S(0) has a state whose carrier is too diffuse for this cell (32% of it is on the far half of the atoms), which isn't counted. As the cell gives it, it would be stable by up to 0.11 eV, so a level near that band may be missing."]}, "run_times": ["search of many r²SCAN relaxations, four at a time, in the small cell, 10 runs (72 atoms): 746 to 1,875 s each on 16 vCPUs (AMD EPYC).", "r²SCAN relaxation, in the main cell, 26 runs: 53 to 170 s each on 8 vCPUs (AMD EPYC, Intel Xeon).", "HSE06 band edges, in the primitive cell (6 atoms): 14 s on 32 vCPUs (AMD EPYC).", "r²SCAN band edges, in the primitive cell, 2 runs (6 atoms): 10 s each on 32 vCPUs (AMD EPYC).", "HSE06 relaxation, in the main cell, 6 runs: 6 to 11 s each on one H100.", "r²SCAN relaxation, in the large cell: 50 s on 32 vCPUs (AMD EPYC).", "r²SCAN relaxation, in the large cell, 3 runs: 5 to 8 s each on one H100."]}